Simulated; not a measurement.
{"formula": "TiTaW14", "space_group": "Cmmm", "property": "electric field gradients and quadrupole couplings", "method": {"name": "r²SCAN", "program": "dft", "known_error": "In our tests on 74 crystals, 83 quadrupole couplings of various elements lay typically 10% from the measured ones, and within 25% four times in five, though small ones can be far off."}, "notes": ["The gradients are for atoms at rest. Vzz is the tensor's principal value of largest size. A coupling is the size of eQVzz/h, for the isotope's tabulated quadrupole moment Q (Stone, IAEA, INDC(NDS)-0833, 2021). A site's number counts its element's sites in the structure's order.", "Spin–orbit coupling is left out, which can move the gradients at and beside Ta and W. In our tests it moved some heavy elements' by next to nothing, and Bi's in Bi₂Se₃ by over half.", "We haven't compared a gradient at W1, W2, W3, W4, W5 and W6 with measurement, so the known error doesn't cover it."], "caution": "Some of these results are doubtful; see the notes after them.", "structure": {"cell": {"a": 6.344, "b": 8.981, "c": 8.973}, "sites": [["Ti", "2a", 0, 0, 0], ["Ta", "2b", 0.5, 0, 0], ["W", "2c", 0.5, 0, 0.5], ["W", "2d", 0, 0, 0.5], ["W", "4e", 0.25, 0.25, 0], ["W", "4f", 0.25, 0.25, 0.5], ["W", "8n", 0, 0.2493, 0.2498], ["W", "8o", 0.2493, 0, 0.2538]], "relaxed_in": "r²SCAN", "starting_structure": "a calculated one from the Alexandria database"}, "values": {"sites": {"Ti": {"Vzz_1e21_V_per_m2": 0.78, "asymmetry": 0.3, "Vzz_axis": "along c", "isotope": "49Ti", "quadrupole_coupling_size_MHz": 4.66, "highest_NQR_line_MHz": 0.989}, "Ta": {"Vzz_1e21_V_per_m2": -2.98, "asymmetry": 0.85, "isotope": "181Ta", "quadrupole_coupling_size_MHz": 228, "highest_NQR_line_MHz": 45.1}, "W1": {"Vzz_1e21_V_per_m2": -2.25, "asymmetry": 0.62}, "W2": {"Vzz_1e21_V_per_m2": -1.86, "asymmetry": 0.35}, "W3": {"Vzz_1e21_V_per_m2": 8.58, "asymmetry": 0.08}, "W4": {"Vzz_1e21_V_per_m2": -2.53, "asymmetry": 0.63}, "W5": {"Vzz_1e21_V_per_m2": 2.42, "asymmetry": 0.19}, "W6": {"Vzz_1e21_V_per_m2": 4.75, "asymmetry": 0.56}}}, "ground_state": {"method": "r²SCAN", "program": "dft", "energy_above_hull_meV_per_atom": 10, "magnetic_order": "none"}, "notes_on_the_results": {"notes": ["At Ti, a coarser mesh of k-points changes the gradient by 16%.", "At Ta, W1, W2, W3, W4, W5 and W6, a coarser mesh of k-points may change the gradient by up to a quarter, or by 0.04 × 10²¹ V/m² where it is small.", "Where the asymmetry is near 1, Vzz's sign and axis say little."]}, "run_times": {"this_property": ["r²SCAN single point with electric field gradients, 2 runs (16 atoms): 14 s (360 k-points) and 29 s (768 k-points) on 16 vCPUs (AMD EPYC)."]}}